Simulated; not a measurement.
{"formula": "TiV5Mn4", "space_group": "P4/mmm", "property": "plasma frequency and Fermi velocity", "method": {"name": "r²SCAN", "program": "The DFT code and BoltzTraP2 26.3.1", "known_error": "In our tests on 28 metals, its plasma frequencies missed the measured ones by 13% in the median and were mostly too high, most of all in the magnets Fe and FeSn, at 1.7 and 2.6 times the measured."}, "notes": ["BoltzTraP2 interpolated the bands from 387 irreducible k-points. The sums over the Fermi surface are at 300 K, without spin–orbit coupling. The plasma frequency is Drude's, unscreened. All electrons are taken to have one mean free path λ, which isn't calculated. Correlations that make electrons heavier are left out.", "These are the figures of the magnetic order that is given, and can change much with that order.", "The remaining notes are on the crystal's structure and ground state.", "r²SCAN can give a metal moments that are too large, or that the real one lacks, and can choose the wrong order.", "r²SCAN's large moments on V made several metals' volumes over 5% too large in our tests."], "values": {"plasma_frequency_eV": 3.72, "rms_fermi_velocity_1e5_m_per_s": 3.35, "resistivity_times_mean_free_path_1e-16_ohm_m2": 13.2, "lowest_plasma_frequency_eV": 2.61, "highest_plasma_frequency_eV": 4.16, "resistivity_times_mean_free_path_along_best_axis_1e-16_ohm_m2": 10.7, "resistivity_times_mean_free_path_along_worst_axis_1e-16_ohm_m2": 24.6, "spin_polarisation_of_current_percent": -15}, "structure": {"cell": {"a": 3.004, "c": 15.199}, "sites": [["Ti", "1a", 0, 0, 0], ["V", "1d", 0.5, 0.5, 0.5], ["V", "2h", 0.5, 0.5, 0.1121], ["V", "2h", 0.5, 0.5, 0.3057], ["Mn", "2g", 0, 0, 0.2075], ["Mn", "2g", 0, 0, 0.4026]], "relaxed_in": "r²SCAN", "starting_structure": "a calculated one from the Alexandria database"}, "ground_state": {"method": "r²SCAN", "program": "dft", "energy_above_hull_meV_per_atom": 25, "magnetic_order": "ferrimagnetic"}, "notes_on_the_results": {"notes": ["The plasma frequency is 4.16 eV in the ab plane and 2.61 along c, with a root mean square of 3.72.", "The resistivity times λ is 10.7 × 10⁻¹⁶ Ω m² in the ab plane and 24.6 along c, with a harmonic mean of 13.2.", "The mean plasma frequency is 2.43 eV for the majority spin and 2.81 eV for the minority spin, which add in squares. In these sums the two spins have 0.31 and 0.34 states per eV and atom, with root-mean-square velocities of 3.17 and 3.50 × 10⁵ m/s. With one relaxation time, the current's spin polarisation is 15%, in favour of the minority spin."]}, "run_times": {"this_property": ["r²SCAN single point with band energies, 5 runs (10 atoms, 676 k-points, spin-polarised): from 17 s (bands at 70 k-points) to 38 s (bands at 320 k-points) on 16 vCPUs (AMD EPYC), summing to 2.2 min.", "BoltzTraP2, band interpolation and Boltzmann transport, 3 runs (10 atoms): from 8 s (26 bands, 70 irreducible k-points) to 8 s (27 bands, 387 irreducible k-points) on 4 vCPUs (AMD EPYC), summing to 24 s.", "Together these used 37 vCPU-minutes."]}}